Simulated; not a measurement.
{"formula": "Tl2(PF6)Cl", "space_group": "R-3m", "property": "relaxed structure and formation energy", "method": {"name": "r²SCAN", "program": "our DFT code", "known_error": "On oxides and halides in our tests, it missed measured formation enthalpies by 0.07 eV per atom and volumes by 1% on average. Its competing phases and elements may have used any of our builds. Put on one zero, their energies agreed within 0.13 meV per atom in nine of ten, but about one magnetic run in fifty ended in another state."}, "notes": ["A learned potential took the relaxation's first steps, and DFT finished it. No distortion of lower symmetry was looked for, except any that an order of spins or orbitals brings, so the crystal may be unstable against one.", "The values with spin–orbit coupling rest on a further run, with no atom moved. All the others leave it out. In our tests on six compounds, our DFT code and VASP differed by 0.01 eV per atom on average in the coupling's effect on the formation energy.", "The hull is built from a list of measured and predicted phases of these elements, in the same method. Most of those were relaxed by a learned potential and then loosely by DFT, which in a few left the potential's cell as it was.", "Without spin–orbit coupling, which lowers free atoms of Tl, Pb, Bi and Po, the cohesive energy is too high.", "A label such as Tl1 counts that element's sites, in the structure's order.", "The formation energy is relative to hcp Tl, black P (measured enthalpies usually start from red P or else from white P, which lies higher), Cl₂ molecules and F₂ molecules.", "Our list of phases has no other structure of this formula, so none was compared.", "Without spin–orbit coupling, the gap in r²SCAN of a halide of Tl or Pb is typically about 10% too narrow.", "With spin–orbit coupling a gap in r²SCAN is usually too narrow, so it needn't be nearer the real one than the gap without."], "structure": {"cell": {"a": 5.089, "c": 49.968}, "sites": [["Tl", "6c", 0, 0, 0.1153], ["Tl", "6c", 0, 0, 0.2823], ["P", "3a", 0, 0, 0], ["P", "3b", 0, 0, 0.5], ["Cl", "6c", 0, 0, 0.4161], ["F", "18h", 0.1495, 0.8505, 0.0187], ["F", "18h", 0.1497, 0.8503, 0.4813]], "relaxed_in": "r²SCAN", "before_relaxation": {"source": "a calculated one from the Alexandria database", "space_group": "R-3m", "cell": {"a": 5.185, "c": 51.045}, "sites": [["Tl", "6c", 0, 0, 0.1146], ["Tl", "6c", 0, 0, 0.2818], ["P", "3a", 0, 0, 0], ["P", "3b", 0, 0, 0.5], ["Cl", "6c", 0, 0, 0.416], ["F", "18h", 0.1486, 0.8514, 0.0186], ["F", "18h", 0.1489, 0.8511, 0.4814]]}}, "values": {"formation_energy_eV_per_atom": -2.372, "energy_above_hull_meV_per_atom": 29, "cohesive_energy_eV_per_atom": 3.78, "band_gap_eV": 4.1, "gap_is_direct": false, "least_direct_gap_eV": 4.2, "density_g_per_cm3": 5.24, "volume_Å3_per_atom": 18.68, "magnetic_order": "none", "formation_energy_with_spin_orbit_eV_per_atom": -2.333, "band_gap_with_spin_orbit_eV": 3.74, "least_direct_gap_with_spin_orbit_eV": 3.84, "dimensions_of_bonding": 3, "is_polar": false, "nearest_neighbours_Å": {"P–F": 1.62, "Tl–F": 3.02, "Tl–Cl": 3.34}, "neighbours": {"Tl1 and Tl2": "6 F at 3.02 to 3.03 Å and 3 Cl at 3.34 to 3.36 Å", "P1 and P2": "6 F at 1.62 Å", "Cl": "6 Tl (3 at 3.34 and 3 at 3.36 Å)", "F1 and F2": "1 P at 1.62 Å and 2 Tl at 3.02 to 3.03 Å"}, "lowest_mixture_of_other_formulas": [{"formula": "TlPF6", "space_group": "Pa-3", "share_of_atoms": 0.8, "formation_energy_eV_per_atom": -2.707, "structure_is_from": "the Materials Project"}, {"formula": "TlCl", "space_group": "Cmcm", "share_of_atoms": 0.2, "formation_energy_eV_per_atom": -1.178, "structure_is_from": "the Materials Project"}], "energy_above_that_mixture_meV_per_atom": 29}, "notes_on_the_results": {"notes": ["Through its 3 Cl and 6 F, each Tl shares edges with 9 Tl and 3 P, and corners with 3 Tl. Through its 6 F, each P shares edges with 6 Tl.", "No moments survive from a start with parallel spins.", "The band gap is indirect, from the zone-boundary point k = (0, 0.5, 1) to Γ. The least direct gap lies at the zone-boundary point k = (0, 0.5, 1). Here k is in the reciprocal axes of the conventional cell."]}, "run_times": {"relaxation_and_ground_state": ["The learned potential PET-MAD, first guess at the structure, which DFT may not use (20 atoms): 15 s on 4 vCPUs (AMD EPYC).", "Our DFT code, r²SCAN single point, 2 runs (20 atoms): 8 s (16 k-points) and 17 s (25 k-points, spin-polarised) on 4 vCPUs (Intel Xeon).", "Our DFT code, r²SCAN relaxation (20 atoms, 25 k-points, 6 steps): 23 s on 4 vCPUs (Intel Xeon).", "Our DFT code, r²SCAN relaxation (20 atoms, 121 k-points, 2 steps): 11 s on 16 vCPUs (Intel Xeon).", "Our DFT code, r²SCAN single point with band energies, 2 runs (20 atoms, 25 k-points): 16 s (bands at 8 k-points) and 22 s (bands at 21 k-points) on 4 vCPUs (Intel Xeon).", "Our DFT code, r²SCAN+SOC single point with band energies, 2 runs (20 atoms, 16 k-points): 8 s (bands at 7 k-points) and 10 s (with a search for the band edges over many further k-points) on 16 vCPUs (Intel Xeon).", "Together these used 14 vCPU-minutes."]}}